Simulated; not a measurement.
{"material": "In(101) on Zr-ended Zr₂SnC(0001) (211 MAX structure)", "family": "metal films on conducting carbides and nitrides", "design": {"metal": "In(101)", "substrate": "Zr2SnC(0001):Zr"}, "interface": "In(101) on Zr-ended Zr₂SnC(0001) (211 MAX structure)", "metal_structure": "body-centred tetragonal", "model": "A clean film on a clean face, at 0 K. It is strained to a common cell with at least six of its atoms to a layer, and never to a smaller one or a multiple of that, even where the two lattices match, so it usually meets the face at many different sites. The work of adhesion is the work to part them, or twice the metal's surface energy if that is less. The contact angle follows from it by the Young–Dupré equation.", "method": "r²SCAN+rVV10 with PAW at 450 eV, in the DFT code. The learned potential PET-MAD searched for the face's reconstruction and the film's placing, and DFT relaxed the lowest that it found, with the ceramic's lower half held and the film's outer layers rigid. There is no dipole correction. Each material's crystal and surface energy, and an insulator's band edges, were calculated once beforehand, and aren't among this design's timed runs.", "check_against_measurements": {"summary": "The work of adhesion was compared with published wetting, mostly read at second hand (Samsonov 1980, Xiao 1996, Nicholas 1998, Frage 2002, and others). Nearly all is of liquid drops, whose works were divided by 0.78, the median ratio of the liquids' measured tensions to the calculated surface energies. Only six pairs on these crystals were scored, too few for a verdict. Changes between Ag, Cu, Co and Ni on TiN were 0.89 J/m² off, against 1.68 for predicting none. The one change of substrate was 2.7 J/m² off, against a single doubtful angle for Co on ZrN, so the least change is supported only for a change of metal. On TiN and TiC, Ag, Cu, Co and Sn came out 0.5 to 1.2 J/m² too high. Pairs that reacted in the laboratory or were disputed were left out, though some are allowed here, such as Co on TiC. The angle was not scored, and the height is unchecked. Those six are all on the rock salt structure. Two that were found later, Cu on Mo₂C and Ag on Ti₂SnC, were missed by 0.1 and 0.2 J/m². The second was calculated to wet fully, so its value is just twice silver's surface energy. The other structures are unchecked, as are films of Sb, Bi and compounds.", "properties": {"work of adhesion": {"bar": "missed, with an error in a change of 1.30 J/m² where at most 0.45 was allowed, on 4 independent changes where 8 were needed", "least_change_taken_as_resolved": "1.5 J/m²"}}}, "warnings": ["This face's ending names its highest atoms, or an ionic crystal's highest cation, which needn't make up its whole outer plane."], "caution": "Some of these results are doubtful; see the notes after them.", "work_of_adhesion_J_per_m2": 1.03, "work_to_part_J_per_m2": 3.03, "work_to_part_before_sides_relax_J_per_m2": 3.16, "work_to_part_by_PET_MAD_J_per_m2": 2.77, "given_back_as_sides_relax_J_per_m2": {"film": 0.13, "ceramic": 0.0}, "contact_angle_degrees": 0, "metal_surface_energy_J_per_m2": 0.52, "ceramic_surface_energy_mean_of_both_faces_J_per_m2": 2.14, "first_layer_above_highest_ceramic_atom_angstrom": 2.43, "first_layer_to_nearest_ceramic_atom": {"In–Sn": {"least_angstrom": 7.57, "mean_angstrom": 7.61, "film_atoms": 7, "film_atoms_near_the_least": 7, "near_means_within_angstrom": 0.35}, "In–Zr": {"least_angstrom": 3.09, "mean_angstrom": 3.11, "film_atoms": 7, "film_atoms_near_the_least": 7, "near_means_within_angstrom": 0.35}, "In–C": {"least_angstrom": 4.12, "mean_angstrom": 4.15, "film_atoms": 7, "film_atoms_near_the_least": 7, "near_means_within_angstrom": 0.35}}, "in_the_top_angstrom_of_a_cell_of_the_bare_face": "1 Zr", "area_angstrom2": 68.7, "film_principal_strains": [0.0425, -0.0094], "angle_as_laid_between_film_shortest_in_plane_bond_and_face_shortest_repeat_degrees": 21.8, "k_mesh": [3, 3, 1], "crystals": ["Zr₂SnC is indexed in P63/mmc, with a = 3.366 Å, c = 14.620 Å, as DFT relaxed it. It started from the Materials Project's entry mp-4613, which PET-MAD relaxed first."], "structure_relaxed_by_PET_MAD": {"cell_angstrom": [[1.683, -8.744, 0.0], [8.414, -2.915, 0.0], [0.0, 0.0, 33.805]], "elements": ["Sn", "Sn", "Sn", "Sn", "Sn", "Sn", "Sn", "Zr", "Zr", "Zr", "Zr", "Zr", "Zr", "Zr", "C", "C", "C", "C", "C", "C", "C", "Zr", "Zr", "Zr", "Zr", "Zr", "Zr", "Zr", "Sn", "Sn", "Sn", "Sn", "Sn", "Sn", "Sn", "Zr", "Zr", "Zr", "Zr", "Zr", "Zr", "Zr", "C", "C", "C", "C", "C", "C", "C", "Zr", "Zr", "Zr", "Zr", "Zr", "Zr", "Zr", "In", "In", "In", "In", "In", "In", "In", "In", "In", "In", "In", "In", "In", "In", "In", "In", "In", "In", "In", "In", "In", "In", "In", "In", "In", "In", "In", "In"], "positions_angstrom": [[5.048, -6.799, 5.5], [1.682, -6.799, 5.5], [3.365, -3.885, 5.5], [8.414, -6.799, 5.5], [1.682, -0.97, 5.5], [6.731, -3.885, 5.5], [6.731, -9.714, 5.5], [6.731, -7.773, 8.073], [3.366, -7.773, 8.073], [5.048, -4.858, 8.073], [1.683, -4.858, 8.073], [3.366, -1.944, 8.073], [8.414, -4.858, 8.073], [8.414, -10.687, 8.073], [8.414, -8.744, 9.316], [5.048, -8.744, 9.316], [6.731, -5.829, 9.316], [3.365, -5.829, 9.316], [5.048, -2.914, 9.316], [1.683, -2.914, 9.316], [8.414, -2.914, 9.316], [5.048, -6.801, 10.563], [1.683, -6.801, 10.563], [3.366, -3.886, 10.563], [8.414, -6.801, 10.563], [1.683, -0.972, 10.563], [6.731, -3.886, 10.563], [6.731, -9.715, 10.563], [6.738, -7.778, 12.985], [3.375, -7.776, 12.985], [5.056, -4.862, 12.986], [1.692, -4.861, 12.984], [3.373, -1.95, 12.985], [8.419, -4.861, 12.985], [8.423, -10.693, 12.986], [5.05, -6.792, 15.416], [1.688, -6.792, 15.414], [3.37, -3.878, 15.42], [8.415, -6.791, 15.412], [1.685, -0.964, 15.414], [6.731, -3.879, 15.419], [6.734, -9.711, 15.414], [8.418, -8.739, 16.653], [5.051, -8.74, 16.657], [6.731, -5.822, 16.663], [3.371, -5.823, 16.664], [5.052, -2.911, 16.667], [1.686, -2.906, 16.659], [8.419, -2.91, 16.659], [6.735, -7.77, 17.891], [3.368, -7.766, 17.899], [5.048, -4.852, 17.916], [1.682, -4.846, 17.893], [3.368, -1.931, 17.903], [8.415, -4.854, 17.899], [8.422, -10.678, 17.898], [6.767, -15.596, 20.373], [8.436, -12.581, 20.384], [5.003, -12.625, 20.374], [6.742, -9.706, 20.349], [1.653, -12.641, 20.349], [5.027, -18.455, 20.388], [11.792, -18.41, 20.349], [6.527, -16.879, 23.03], [6.952, -13.538, 22.902], [3.882, -14.775, 23.1], [4.379, -11.384, 23.001], [9.695, -15.574, 23.178], [1.694, -9.358, 22.978], [7.495, -10.188, 23.095], [8.5, -17.092, 25.606], [8.981, -13.761, 25.606], [5.856, -15.01, 25.606], [6.337, -11.679, 25.606], [3.212, -12.928, 25.606], [3.692, -9.598, 25.606], [9.462, -10.43, 25.606], [7.592, -15.261, 28.305], [8.073, -11.93, 28.305], [4.948, -13.179, 28.305], [5.429, -9.848, 28.305], [2.304, -11.097, 28.305], [4.467, -16.51, 28.305], [10.237, -17.343, 28.305]]}, "structure_relaxed_by_DFT": {"cell_angstrom": [[1.683, -8.744, 0.0], [8.414, -2.915, 0.0], [0.0, 0.0, 33.805]], "elements": ["Sn", "Sn", "Sn", "Sn", "Sn", "Sn", "Sn", "Zr", "Zr", "Zr", "Zr", "Zr", "Zr", "Zr", "C", "C", "C", "C", "C", "C", "C", "Zr", "Zr", "Zr", "Zr", "Zr", "Zr", "Zr", "Sn", "Sn", "Sn", "Sn", "Sn", "Sn", "Sn", "Zr", "Zr", "Zr", "Zr", "Zr", "Zr", "Zr", "C", "C", "C", "C", "C", "C", "C", "Zr", "Zr", "Zr", "Zr", "Zr", "Zr", "Zr", "In", "In", "In", "In", "In", "In", "In", "In", "In", "In", "In", "In", "In", "In", "In", "In", "In", "In", "In", "In", "In", "In", "In", "In", "In", "In", "In", "In"], "positions_angstrom": [[5.048, -6.799, 5.5], [1.682, -6.799, 5.5], [3.365, -3.885, 5.5], [8.414, -6.799, 5.5], [1.682, -0.97, 5.5], [6.731, -3.885, 5.5], [6.731, -9.714, 5.5], [6.731, -7.773, 8.073], [3.366, -7.773, 8.073], [5.048, -4.858, 8.073], [1.683, -4.858, 8.073], [3.366, -1.944, 8.073], [8.414, -4.858, 8.073], [8.414, -10.687, 8.073], [8.414, -8.744, 9.316], [5.048, -8.744, 9.316], [6.731, -5.829, 9.316], [3.365, -5.829, 9.316], [5.048, -2.914, 9.316], [1.683, -2.914, 9.316], [8.414, -2.914, 9.316], [5.048, -6.801, 10.563], [1.683, -6.801, 10.563], [3.366, -3.886, 10.563], [8.414, -6.801, 10.563], [1.683, -0.972, 10.563], [6.731, -3.886, 10.563], [6.731, -9.715, 10.563], [6.727, -7.764, 12.973], [3.364, -7.763, 12.972], [5.044, -4.847, 12.974], [1.682, -4.847, 12.973], [3.363, -1.936, 12.973], [8.409, -4.847, 12.972], [8.411, -10.679, 12.973], [5.057, -6.793, 15.391], [1.694, -6.796, 15.386], [3.378, -3.883, 15.396], [8.42, -6.795, 15.384], [1.69, -0.969, 15.386], [6.734, -3.882, 15.395], [6.739, -9.717, 15.388], [8.424, -8.741, 16.636], [5.056, -8.743, 16.642], [6.736, -5.822, 16.649], [3.379, -5.823, 16.652], [5.056, -2.914, 16.657], [1.691, -2.909, 16.644], [8.422, -2.91, 16.644], [6.742, -7.77, 17.867], [3.374, -7.769, 17.871], [5.058, -4.856, 17.909], [1.688, -4.851, 17.874], [3.373, -1.935, 17.884], [8.425, -4.855, 17.874], [8.427, -10.68, 17.88], [6.781, -15.621, 20.34], [8.479, -12.564, 20.369], [4.984, -12.634, 20.365], [6.757, -9.693, 20.314], [1.661, -12.643, 20.293], [5.049, -18.442, 20.364], [11.816, -18.427, 20.314], [6.544, -16.852, 22.978], [6.956, -13.525, 22.843], [3.866, -14.744, 23.032], [4.38, -11.356, 22.958], [9.715, -15.568, 23.092], [1.699, -9.355, 22.938], [7.504, -10.127, 23.043], [8.481, -17.11, 25.498], [8.962, -13.779, 25.498], [5.837, -15.028, 25.498], [6.318, -11.697, 25.498], [3.192, -12.946, 25.498], [3.673, -9.615, 25.498], [9.443, -10.448, 25.498], [7.573, -15.278, 28.197], [8.054, -11.947, 28.197], [4.929, -13.196, 28.197], [5.41, -9.866, 28.197], [2.284, -11.115, 28.197], [4.448, -16.528, 28.197], [10.218, -17.36, 28.197]]}, "work_of_adhesion_is_capped": "The calculated work to part is larger than the metal's own work of cohesion, so the work of adhesion is the latter. The work to part is the interface's, and a margin of under about 0.1 J/m² doesn't settle which would break first.", "notes_on_the_results": {"warnings": ["The first layer's atoms have moved sideways against one another by 1.2 Å in rms, so that layer has turned or rearranged under the rest of the film, and the results are for that structure. In PET-MAD this placing takes 2.77 J/m² to part, against a median of 2.77 for all 16.", "Relaxed from where they part, the two sides would give 3.11 J/m². The work to part is less, since a side lies lower when it's relaxed as it was first made."]}, "run_times": ["search of a film's placings with PET-MAD (84 atoms): 62 s on 16 vCPUs (AMD EPYC).", "r²SCAN+rVV10 relaxation of a slab, 5 runs (28 to 84 atoms): 34 to 125 s each on 16 vCPUs (AMD EPYC, Intel Xeon)."]}